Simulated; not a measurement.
{"formula": "Ni7Rh2Cu2", "space_group": "P-1", "property": "magnetic ground state among collinear orders", "method": {"name": "r²SCAN", "program": "dft", "known_error": "On metals of V to Ni other than oxides and halides in our tests, it told rightly whether a magnet has a net moment or is an antiferromagnet in 82 of 96, made strong magnets' net moments 14% too large on average, and gave moments to 13 of 22 that have no magnetic order. Its competing phases and elements may have used any of our builds. Put on one zero, their energies agreed within 0.13 meV per atom in nine of ten, but about one magnetic run in fifty ended in another state."}, "notes": ["The moments are spins alone, and a site's is that within a sphere whose radius is about 0.4 of its atom's shortest bond.", "A label such as Ni1 counts that element's sites, in the structure's order.", "Moments that are too large can reverse the polarisation's sign, as they do in iron.", "In our tests r²SCAN made most magnetic metals' net moments too large, a few by over half. A weak moment can be several times too large, and even a large one may not be real."], "caution": "Some of these results are doubtful; see the notes after them.", "structure": {"cell": {"a": 4.363, "b": 5.643, "c": 5.665, "alpha": 107.58, "beta": 97.09, "gamma": 104.81}, "sites": [["Ni", "1a", 0, 0, 0], ["Ni", "2i", 0.1816, 0.7357, 0.6423], ["Ni", "2i", 0.2736, 0.0853, 0.4563], ["Ni", "2i", 0.4582, 0.8276, 0.0951], ["Rh", "2i", 0.3638, 0.4513, 0.2707], ["Cu", "2i", 0.0849, 0.3564, 0.8133]], "relaxed_in": "r²SCAN", "starting_structure": "a calculated one from the Alexandria database"}, "values": {"magnetic_order": "ferromagnetic", "kind_of_order_is_decided_in_this_method": true, "net_moment_μB_per_formula_unit": 6.87, "magnetisation_T": 0.64, "site_moments_μB": {"Ni1": 0.83, "Ni2": 0.86, "Ni3": 0.81, "Ni4": 0.84, "Rh": 0.73, "Cu": 0.07}, "spin_polarisation_at_fermi_level_percent": -67, "list_of_orders": [{"order": "parallel spins", "energy_meV_per_magnetic_atom": 0}, {"order": "spins opposed in none of the Ni2–Ni4 pairs at 2.45 Å, none of the Ni4–Ni4 pairs at 2.47 Å, none of the Ni3–Ni3 pairs at 2.47 Å and all of the Rh–Rh pairs at 2.55 Å (0.2 μB on Rh)", "energy_meV_per_magnetic_atom": 38}, {"order": "spins opposed in none of the Ni2–Ni4 pairs at 2.45 Å, none of the Ni4–Ni4 pairs at 2.47 Å, all of the Ni3–Ni3 pairs at 2.47 Å and none of the Rh–Rh pairs at 2.55 Å (0.5 μB on Rh)", "energy_meV_per_magnetic_atom": 49}, {"order": "spins opposed in all of the Ni2–Ni4 pairs at 2.45 Å, all of the Ni4–Ni4 pairs at 2.47 Å and none of the Ni3–Ni3 pairs at 2.47 Å (0.6 μB on Ni and no moment on Rh)", "energy_meV_per_magnetic_atom": 68}]}, "ground_state": {"method": "r²SCAN", "program": "dft", "energy_above_hull_meV_per_atom": 38}, "notes_on_the_results": {"notes": ["By their coarse meshes of k-points, the list's energies can be several meV off.", "The polarisation is averaged over about 0.1 eV, and is negative since it favours the minority spin.", "This is the lowest state found from 42 collinear starts. The list's distances and energies, per Ni or Rh atom, are from rougher runs with fewer k-points, on the structure relaxed from parallel spins. With the two compared states relaxed and with the full k-points, the best other state lies 36 meV per Ni or Rh atom higher. The list leaves out further states, from +55 up.", "The ground state leaves out spin–orbit coupling, which is strong on Rh, and can change or remove the moments, and with them the order and any gap."]}}